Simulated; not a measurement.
{"material": "perovskite BaZrO₃ with 1 Mg for Zr and 1 O vacancy in 8 formula units, in the lowest arrangement found, stress-free", "wanted": "its permittivity, soft modes and gap, as a capacitor's dielectric", "series": ["perovskite BaMO₃ with 1 Mg for M and 1 O vacancy in 8 formula units, in the lowest arrangement found, stress-free: M changes", "perovskite BaZrO₃ with 1 M for Zr and 1 O vacancy in 8 formula units, in the lowest arrangement found, stress-free: M changes", "perovskite BaZrO₃ with 1 Mg for Zr in 8 formula units, made neutral, in the lowest arrangement found, stress-free: what makes it neutral changes", "perovskite AZrO₃ with 1 Mg for Zr and 1 O vacancy in 8 formula units, in the lowest arrangement found, stress-free: A changes"], "method": "Plane-wave PAW DFT in VASP 6.6.1 (a patched build, r10), at 0 K and without spin, in a neutral periodic cell, Ba₈Zr₇MgO₂₃. It has a cutoff of 600 eV, mostly the GW potentials, a correction for Pulay stress, and 8 k-points, moved a quarter of a step off Γ. The learned potential PET-MAD relaxed all 3 distinct arrangements of the added and missing atoms. It then searched for distortions from 40 shaken starts, and PBEsol relaxed its lowest 2 minima and went on from the lowest. Each functional relaxed the atoms and the lattice itself, and went on downhill wherever a vibration at Γ was unstable, alone or with a strain, whose stiffness was taken from the learned potential. So only distortions with this cell's period were tried. Force constants are by central differences: along all 114 directions in PBEsol, and along the soft and polar ones (23 in r²SCAN+rVV10 and 22 in the LDA) in the others, with PBEsol's between the rest. Optical permittivities and Born charges are by perturbation theory, which VASP doesn't have for meta-GGAs. So each permittivity that is labelled r²SCAN+rVV10 has that functional's structure and forces, but PBEsol's optical part and Born charges on that structure. For fields of 1 MV/cm, the atoms are relaxed at fixed strain under the field's forces on their zero-field Born charges, with the symmetry that the field leaves. Gaps are on a finer mesh through Γ. A hybrid's is for the r²SCAN+rVV10 structure, as PBEsol's gap there plus the hybrid's change from it on a coarse mesh. The dielectric-dependent hybrid is PBE0 with its share of exact exchange set to 1 over PBEsol's mean optical permittivity there.", "definitions": "Permittivities are relative and at fixed strain, for one domain with classical ions at 0 K, and have no part from moving walls, hopping defects or carriers. a, b and c are the conventional axes of the ideal perovskite structure, as this cell deforms them. Where it shears them, values along a, b and c are along the three perpendicular directions that lie nearest to them. A mean is a third of the trace. A numerical range is for every force constant being 0.1 eV/Å² stiffer or softer, and a permittivity is given as over a value where a direction that carries a dipole is too flat to resolve. The permittivity between two fields is the change in electric displacement over the change in field, each applied to the relaxed cell. An axis's soft mode is the lowest transverse vibration that gives at least a tenth of the ions' permittivity along it, or else the one that gives most. Where several give about a tenth, a slight change in the forces can change which that is. A negative frequency is an imaginary one. A polar distortion is one that allows a polarisation which the ions on their ideal sites wouldn't, and may be only a dopant's off-centring. Shifts are from the nearest ideal sites, less the anions' mean shift. Their polarisation has no part from the electrons, and includes that of the atoms that move around a dopant or vacancy, which isn't ferroelectricity. Space groups hold within 0.012 Å, and coordinations are Hoppe's effective ones. A cell's framework is the bonds of the cations on Zr's sites, up to 1.3 times each one's mean length. The cell counts as its phase while it keeps most of the ideal framework's bonds, gains few others, and keeps roughly its shape, so it may be tilted, distorted, or rebuilt around a dopant.", "known_errors": ["Against measurements, where the first method is judged by marks that were set beforehand. In these checks alone, a cell with any polar distortion counts as having a 1/ε of 0, since none of the measured crystals is ferroelectric.", "1/ε of zirconates, hafnates, scandates and like perovskites at room temperature, in r²SCAN+rVV10, PBEsol and the LDA: 22 values are off by a mean 10%, 13% and 11%, or with signs −2.5%, −8% and −2.3% (mark 20%). That passes.", "1/ε between undoped oxides or their axes, in r²SCAN+rVV10, PBEsol and the LDA: 20 changes are off by 23%, 24% and 26% of their mean size (mark 50%); the sign is right in 20, 20 and 20 of 20 (mark 80%). That passes. Scored again afterwards, with each polar cell's own permittivity: 20 changes are off by 24%, 26% and 26% of their mean size; the sign is right in 20, 19 and 20 of 20.", "1/ε with doping or alloying, in rutile, perovskites and MgO, where Al in rutile has only a sign, in r²SCAN+rVV10, PBEsol and the LDA: 7 changes are off by 132%, 122% and 136% of their mean size (mark 50%); the sign is right in 8, 5 and 7 of 10 (mark 80%). That misses. Scored again afterwards, with each polar cell's own permittivity: 7 changes are off by 62%, 72% and 63% of their mean size; the sign is right in 8, 6 and 7 of 10.", "The permittivity in a field has no check against measurements for such oxides.", "Undoped oxides' soft modes at room temperature, in r²SCAN+rVV10, PBEsol and the LDA: 11 values are off by a mean 17%, 27% and 15%, or with signs −14%, −27% and −9% (mark 15%). That misses.", "Undoped oxides' lattice constants at room temperature, in r²SCAN+rVV10, PBEsol and the LDA: 12 values are off by a mean 0.2%, 0.3% and 1.2%, or with signs −0.2%, −0.3% and −1.2% (mark 0.5%). That passes.", "Undoped oxides' optical permittivity, which for the first method is PBEsol's on its structure, in r²SCAN+rVV10, PBEsol and the LDA: 7 values are off by a mean 15%, 16% and 15%, or with signs 15%, 16% and 15% (mark 10%). That misses.", "Undoped oxides' gaps, mostly optical ones, in HSE06, the dielectric-dependent hybrid, r²SCAN+rVV10, PBEsol and the LDA: 18 values are off by a mean 8%, 6%, 29%, 42% and 40%, or with signs −2.6%, 3.0%, −29%, −42% and −40% (mark 10%); 11 changes are off by 38%, 20%, 38%, 48% and 43% of their mean size (mark 50%); the sign is right in 10, 11, 10, 9 and 10 of 11 (mark 80%). That passes.", "A ferroelectric cell's permittivity is that of one frozen domain. So a dopant or strain that makes it more polar can lower it here, and yet raise it at room temperature, by bringing the Curie point nearer. No such permittivity has a check against measurements.", "A finer k-mesh moved a soft mode's force constant by up to 0.1 eV/Å² in rutile, anatase and SrTiO₃, which is about 3% of a permittivity of 100, and 30% of one of 1,000. Equivalent axes can differ by as much. Four cases were repeated whole on finer meshes, which moved their gaps by under 1%.", "In the first 63 repeats in Quantum ESPRESSO, with other potentials, PBEsol's 1/ε differed by a median 3%. Soft crystals differed more: KTaO₃'s permittivity was about 330 here and 2,500 there, and BaO's 109 and 75.", "A doped cell is one arrangement, and not an average over them. So the arrangement, and the cell's shape, can decide the sign of a change, and of a trend with the share.", "The learned potential slightly favours polar forms. Of the first 135 cells that were searched again from another seed, two ended lower, by 1 and 4 meV per formula unit. "], "doubts": ["Some of these results are doubtful; see the notes after them."], "static_permittivity_along_a_b_c": {"r²SCAN+rVV10": [37.8, 42.9, 37.8], "PBEsol": [41.7, 51.7, 41.7], "LDA": [37.2, 46.0, 37.2]}, "mean_static_permittivity": {"r²SCAN+rVV10": 39.5, "PBEsol": 45.0, "LDA": 40.2}, "principal_static_permittivities": {"r²SCAN+rVV10": [37.8, 37.8, 42.9], "PBEsol": [38.6, 44.8, 51.8], "LDA": [34.3, 40.1, 46.0]}, "optical_permittivity_along_a_b_c": {"PBEsol on the r²SCAN+rVV10 structure": [4.75, 4.77, 4.75], "PBEsol": [4.76, 4.77, 4.76], "LDA": [4.76, 4.76, 4.76]}, "along b (the most polarisable axis in PBEsol)": {"static_permittivity's_numerical_range": {"r²SCAN+rVV10": [41.3, 44.6], "PBEsol": [49.2, 54.7], "LDA": [44.0, 48.3]}, "permittivity_between_fields_of_±1_MV_per_cm": {"r²SCAN+rVV10": 42.9, "PBEsol": 51.3, "LDA": 45.7}, "polarisation_gained_in_each_field_uC_per_cm2": {"r²SCAN+rVV10": [3.7, 3.72], "PBEsol": [4.42, 4.49], "LDA": [3.92, 3.99]}, "energy_stored_in_each_field_J_per_cm3": {"r²SCAN+rVV10": [1.85, 1.85], "PBEsol": [2.2, 2.23], "LDA": [1.95, 1.98]}}, "soft_mode_along_a_b_c_per_cm": {"r²SCAN+rVV10": [117, 87, 117], "PBEsol": [203, 81, 203], "LDA": [208, 85, 208]}, "its_share_of_the_ions'_permittivity": {"r²SCAN+rVV10": [0.13, 0.25, 0.13], "PBEsol": [0.08, 0.19, 0.08], "LDA": [0.09, 0.15, 0.09]}, "the_cell's_lowest_and_highest_optical_vibration_per_cm": {"PBEsol": [29, 804]}, "gap_eV": {"r²SCAN+rVV10": 3.17, "PBEsol": 2.91, "LDA": 2.94, "HSE06": 4.25, "dielectric-dependent hybrid": 4.64}, "dielectric-dependent_hybrid's_share_of_exact_exchange": 0.21, "space_group": {"r²SCAN+rVV10": "P4mm, whose arrangement is itself polar", "PBEsol": "Cm, with a polar distortion", "LDA": "Cm, with a polar distortion"}, "a_b_c_A": {"r²SCAN+rVV10": [4.175, 4.194, 4.175], "PBEsol": [4.162, 4.176, 4.162], "LDA": [4.129, 4.14, 4.129]}, "angles_deg": {"r²SCAN+rVV10": [90.0, 90.0, 90.0], "PBEsol": [90.0, 90.1, 90.0], "LDA": [90.0, 90.1, 90.0]}, "volume_per_formula_unit_A3": {"r²SCAN+rVV10": 73.11, "PBEsol": 72.34, "LDA": 70.58}, "mean_polar_shift_of_Zr_along_a_b_c_A": {"r²SCAN+rVV10": [0.0, 0.044, 0.0], "PBEsol": [0.004, 0.047, -0.004], "LDA": [0.005, 0.046, -0.005]}, "polarisation_of_the_ions'_shifts_by_formal_charges_uC_per_cm2": {"r²SCAN+rVV10": 4.4, "PBEsol": 5.1, "LDA": 5.1}, "mean_angle_at_the_anions_that_join_octahedra_deg": {"r²SCAN+rVV10": 175.4, "PBEsol": 170.6, "LDA": 169.5}, "what_explains_them_in_r²SCAN+rVV10": {"by_element": {"Ba": {"mean_bond_A": 2.946, "shortest_bond_A": 2.865, "coordination": 11.3, "largest_shift_A": 0.11, "mean_PBEsol_born_charge_along_a_b_c_e": [2.67, 2.83, 2.67]}, "Zr": {"mean_bond_A": 2.087, "shortest_bond_A": 1.905, "coordination": 5.8, "largest_shift_A": 0.19, "mean_PBEsol_born_charge_along_a_b_c_e": [5.83, 5.63, 5.83]}, "Mg": {"mean_bond_A": 2.06, "shortest_bond_A": 1.969, "coordination": 4.9, "largest_shift_A": 0.13, "mean_PBEsol_born_charge_along_a_b_c_e": [2.6, 1.8, 2.6]}, "O": {"largest_shift_A": 0.18, "mean_PBEsol_born_charge_along_a_b_c_e": [-2.82, -2.78, -2.82]}}, "framework's_bonds": {"ideal": 46, "lost": 0, "new": 0}, "cations_on_the_sites_beside_each_anion_vacancy": ["Mg Zr"], "valence_edge": {"over_the_mean_potential_at_the_oxygen_cores_eV": 121.98, "elements'_shares": {"O": 0.98}}, "conduction_edge": {"over_the_mean_potential_at_the_oxygen_cores_eV": 125.15, "elements'_shares": {"O": 0.42, "Ba": 0.27, "Zr": 0.26, "Mg": 0.05}}}, "changes": {"from": "perovskite BaZrO₃, stress-free", "1000 over the mean static permittivity": {"r²SCAN+rVV10": 4.7, "PBEsol": 4.2, "LDA": 4.4, "methods_agree_on_the_sign": "yes"}, "the permittivity between fields of ±1 MV/cm along the most polarisable axis": {"r²SCAN+rVV10": -5.5, "PBEsol": -4.9, "LDA": -4.1, "methods_agree_on_the_sign": "yes"}, "the gap, in eV": {"r²SCAN+rVV10": -0.57, "PBEsol": -0.34, "LDA": -0.34, "HSE06": -0.5, "dielectric-dependent hybrid": -0.43, "methods_agree_on_the_sign": "yes"}}, "r²SCAN+rVV10_structure": {"cell_A": [[8.35, 0.0, 0.0], [0.0, 8.389, 0.0], [0.0, 0.0, 8.35]], "fractional_positions": {"Ba": "0.9977 0.9943 0.0023; 0.9977 0.9943 0.4977; 0.9998 0.5121 0.0002; 0.9998 0.5121 0.4998; 0.5023 0.9943 0.0023; 0.5023 0.9943 0.4977; 0.5002 0.5121 0.0002; 0.5002 0.5121 0.4998", "Zr": "0.2500 0.2475 0.2500; 0.2500 0.2708 0.7500; 0.2500 0.7533 0.2500; 0.7500 0.2533 0.2500; 0.7500 0.2475 0.7500; 0.7500 0.7506 0.2500; 0.7500 0.7533 0.7500", "Mg": "0.2500 0.7327 0.7500", "O": "0.2500 0.2283 0.9946; 0.0006 0.2531 0.2500; 0.2500 0.0009 0.2500; 0.2500 0.2283 0.5054; 0.0054 0.2283 0.7500; 0.2500 0.7628 0.9986; 0.9989 0.7474 0.2500; 0.2500 0.4985 0.2500; 0.2500 0.7628 0.5014; 0.0014 0.7628 0.7500; 0.2500 0.4979 0.7500; 0.7500 0.2531 0.9994; 0.4994 0.2531 0.2500; 0.7500 0.0006 0.2500; 0.7500 0.2531 0.5006; 0.4946 0.2283 0.7500; 0.7500 0.0009 0.7500; 0.7500 0.7474 0.0011; 0.5011 0.7474 0.2500; 0.7500 0.5016 0.2500; 0.7500 0.7474 0.4989; 0.4986 0.7628 0.7500; 0.7500 0.4985 0.7500"}}, "notes_on_the_results": {"doubts": ["The cell has a polar distortion in PBEsol and the LDA but not in r²SCAN+rVV10, so their static permittivities may lie on opposite sides of a polar instability.", "In PBEsol and the LDA the cell is polar, so its permittivity may be a frozen ferroelectric's, and far from that at room temperature.", "In r²SCAN+rVV10 a vibration is so flat that the space group, and the directions of any tilts or polarisation, aren't settled."]}, "run_times": ["a search with the learned potential PET-MAD (39 atoms): 297 s on 16 vCPUs (AMD EPYC).", "PBEsol relaxation in VASP, 3 runs (39 atoms): 422 to 831 s each on 32 vCPUs (AMD EPYC).", "PBEsol forces on displaced atoms in VASP, 7 runs (39 atoms): 1,280 to 2,130 s each on 32 vCPUs (AMD EPYC, Intel Xeon).", "r²SCAN+rVV10 relaxation in VASP, 2 runs (39 atoms): 1,856 to 2,406 s each on 32 vCPUs (AMD EPYC).", "PBEsol permittivity and Born charges by perturbation theory in VASP, 2 runs (39 atoms): 1,330 to 1,525 s each on 32 vCPUs (AMD EPYC).", "r²SCAN+rVV10 forces on displaced atoms in VASP, 2 runs (39 atoms): 1,308 to 1,502 s each on 32 vCPUs (AMD EPYC).", "r²SCAN+rVV10 relaxation under constant forces in VASP, 2 runs (39 atoms): 1,233 to 1,262 s each on 32 vCPUs (AMD EPYC).", "r²SCAN+rVV10 levels on a fine mesh in VASP (39 atoms): 687 s on 32 vCPUs (AMD EPYC).", "PBEsol relaxation under constant forces in VASP, 2 runs (39 atoms): 310 to 648 s each on 32 vCPUs (AMD EPYC).", "PBEsol levels on a fine mesh in VASP, 2 runs (39 atoms): 608 to 671 s each on 32 vCPUs (AMD EPYC).", "LDA relaxation in VASP (39 atoms): 468 s on 32 vCPUs (AMD EPYC).", "LDA forces on displaced atoms in VASP, 2 runs (39 atoms): 865 to 1,368 s each on 32 vCPUs (AMD EPYC, Intel Xeon).", "LDA permittivity and Born charges by perturbation theory in VASP (39 atoms): 1,213 s on 32 vCPUs (AMD EPYC).", "LDA relaxation under constant forces in VASP, 2 runs (39 atoms): 309 to 387 s each on 32 vCPUs (AMD EPYC).", "LDA levels on a fine mesh in VASP (39 atoms): 531 s on 32 vCPUs (AMD EPYC).", "HSE06 single point in VASP (39 atoms): 1,271 s on 32 vCPUs (AMD EPYC).", "dielectric-dependent hybrid single point in VASP (39 atoms): 612 s on 32 vCPUs (Intel Xeon)."]}